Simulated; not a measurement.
{"formula": "Al3BC3", "space_group": "P6_3cm", "property": "point defect", "of": {"defect": "Si on Al's site", "site": ["Al", "2a", 0, 0, 0]}, "method": {"name": "r²SCAN supercell at one k-point, searched from several starting structures in PBEsol, corrected for its size, and set against HSE06's band edges", "program": "VASP 6.6.1, with our DFT code for the band edges and the permittivity, and pydefect 0.10.1 for the correction"}, "notes": ["The remaining notes are on the crystal's structure and ground state.", "The gap in r²SCAN is typically 20 to 30% too narrow, by our tests."], "caution": "Some of these results are doubtful; see the notes after them.", "values": {"host_band_gap_eV": 2.58, "stable_charges": null, "transition_levels": [{"charges": "+1/0", "above_valence_band_eV": null, "below_conduction_band_eV": null}], "formation_energy_with_fermi_level_at_valence_band_top_eV": {"+1": -0.65, "0": null}, "formation_energy_with_fermi_level_in_mid_gap_eV": 0.64, "growth_for_these_energies": {"favours_the_defect": "most", "chemical_potentials_from_elements_at_0_K_eV": {"Si": -0.33, "Al": -0.21}, "in_equilibrium_with": ["solid B₄C from the Materials Project", "solid SiC from the Materials Project", "solid Al₃BC from our own calculations"]}}, "structure": {"cell": {"a": 5.901, "c": 15.854}, "sites": [["Al", "2a", 0, 0, 0], ["Al", "4b", "1/3", "2/3", 0.0288], ["Al", "6c", 0.3201, 0, 0.1442], ["Al", "6c", 0.3474, 0, 0.8894], ["B", "2a", 0, 0, 0.2767], ["B", "4b", "1/3", "2/3", 0.2608], ["C", "2a", 0, 0, 0.186], ["C", "2a", 0, 0, 0.3665], ["C", "4b", "1/3", "2/3", 0.1702], ["C", "4b", "1/3", "2/3", 0.3512], ["C", "6c", 0.3331, 0, 0.0169]], "relaxed_in": "r²SCAN", "starting_structure": "a calculated one from the Alexandria database"}, "ground_state": {"method": "r²SCAN", "program": "our DFT code", "energy_above_hull_meV_per_atom": 0, "magnetic_order": "none"}, "notes_on_the_results": {"notes": ["Charges from +1 to −1 were calculated, in a supercell of 126 atoms whose images lie 10.2 Å apart. There, at one mean-value k-point, away from Γ, VASP relaxed 13 defect structures with PBEsol, and then, with r²SCAN, the best at each charge that the defect held. A relaxation stops, often at its first step in the second functional, once it is predicted to gain under 4 meV more in the first or 8 meV in the second, and that gain is counted. One that runs out of steps may have up to 50 meV left. The size correction (after Kumagai and Oba) uses a static permittivity of 8.8 to 16.7 by axis. Of three sites it is on the one that is lowest at a charge of +1, by 0.09 and 0.28 eV in PBEsol. Its other charges were started only there, and on another site its levels may differ. Of the four sites that Al has, only three were calculated.", "Aligned by the mean electrostatic potential, HSE06's valence-band top lies 0.43 eV below r²SCAN's, and its conduction-band bottom 0.04 eV above r²SCAN's, whose gap is 2.10 eV with the supercell's settings. Unless it is said below, a deep level stays put while those edges move, so its depth changes by that edge's shift.", "The level (+1/0) isn't settled: at a charge of 0, the search for a trapped electron found only one that has at most a quarter of its orbital on any one atom, and whose depth this method can't give. Whatever that state's energy, the charges +1 and −1 cross 2.43 eV above the valence-band top and 0.14 eV below the conduction-band bottom, so the donor level is at least that deep.", "At a charge of +1, it has 4 C at 1.89 to 1.96 Å, where Al had 4 C at 1.98 to 2.12 Å. At a charge of −1, it has 4 C at 1.86 to 1.97 Å, where Al had 4 C at 1.98 to 2.12 Å.", "These further numbers aren't settled. At a charge of 0 the search for a trapped electron found one that is bound by 0.19 eV, but only 24% of it lies on its leading atom. The distortion that traps the electron costs 0.71 eV, so that its light would peak at 1.68 eV.", "Whether a charge more negative than 0 is stable isn't known, since that turns on an energy that this method can't give.", "These numbers aren't settled, and are only for information. The charges that came out stable are +1 and −1. With the Fermi level at the valence-band top, the formation energy came out at 1.85 eV or less at a charge of 0 and 4.21 eV at −1. A bound isn't a run's energy, but that of the next charge with a weakly bound carrier added. Counted from the valence-band top, the runs put the level (+1/−1) at 2.43 eV.", "With the Fermi level less than 0.65 eV above the valence-band top its energy is below zero, so it would form until it had pushed the Fermi level back.", "Only the nearest neighbours are listed, so longer bonds may be left out. HSE06 often makes so wide a gap too narrow, by a few tenths of an eV or, in the widest, by over 2 eV, so levels may lie further from one edge or both than is given, and one just inside the true gap may be missed. The edges' error also passes into the formation energies of charged states, and of those with a shallow or localised carrier."], "on_the_method": {"known_error": "Twenty donors' levels were 0.15 eV from measured ones on average, but the seven deeper than 0.1 eV were 0.4 off and the worst 1.4; formation energies were 0.5 eV off for Schottky and Frenkel pairs, nearly all in halides, and a like calculation of neutral oxygen vacancies was 0.8 eV off."}}, "run_times": {"this_property": ["Our DFT code, r²SCAN single point (42 atoms, 32 k-points): 20 s on 4 vCPUs (Intel Xeon).", "Our DFT code, HSE06 single point with band energies (42 atoms, 32 k-points, bands at 1 k-point): 2.8 min on 16 vCPUs (Intel Xeon).", "Our DFT code, r²SCAN single point with band energies (42 atoms, 50 k-points, bands at 4 k-points): 18 s on 16 vCPUs (Intel Xeon).", "Our DFT code, r²SCAN DFPT Γ-point phonons, permittivity and Born charges with their ground state (42 atoms, 50 k-points, further k-points of its own for the field's response): 4.0 min on 16 vCPUs (Intel Xeon).", "pydefect, finite-size charge corrections, 18 runs: 2 to 9 s each on 4 vCPUs (AMD EPYC), summing to 77 s.", "Its runs, timed or not, include those on the perfect crystal, and any on an element, but not those behind its hull of competing phases."]}}